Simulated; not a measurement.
{"formula": "CeAs", "space_group": "Fm-3m", "property": "plasma frequency and Fermi velocity", "method": {"name": "r²SCAN+rVV10", "program": "The DFT code and BoltzTraP2 26.3.1", "known_error": "In our tests on 28 metals, its plasma frequencies missed the measured ones by 13% in the median and were mostly too high, most of all in the magnets Fe and FeSn, at 1.7 and 2.6 times the measured."}, "notes": ["BoltzTraP2 interpolated the bands from 120 irreducible k-points. The sums over the Fermi surface are at 300 K, without spin–orbit coupling. The plasma frequency is Drude's, unscreened. All electrons are taken to have one mean free path λ, which isn't calculated. Correlations that make electrons heavier are left out.", "These are the figures of the magnetic order that is given, and can change much with that order.", "Where Ce's 4f states lie at the Fermi level, their correlation can make the real velocity and plasma frequency far lower.", "The remaining notes are on the crystal's structure and ground state.", "r²SCAN leaves the 4f electron of trivalent Ce at the Fermi level, which can make an insulator a metal. A partly filled 4f shell has several states in r²SCAN, and a calculation can end in one that is up to 0.1 eV per atom above the lowest.", "r²SCAN+rVV10 can give a metal moments that are too large, or that the real one lacks, and can choose the wrong order."], "caution": "The crystal's structure or ground state is in some doubt; see the notes after the results.", "structure": {"cell": {"a": 6.054}, "sites": [["Ce", "4a", 0, 0, 0], ["As", "4b", 0.5, 0.5, 0.5]], "relaxed_in": "r²SCAN+rVV10", "starting_structure": "a measured one from the Crystallography Open Database"}, "values": {"plasma_frequency_eV": 1.56, "rms_fermi_velocity_1e5_m_per_s": 1.58, "resistivity_times_mean_free_path_1e-16_ohm_m2": 62.5, "spin_polarisation_of_current_percent": -45}, "ground_state": {"method": "r²SCAN+rVV10", "program": "dft", "energy_above_hull_meV_per_atom": 0, "magnetic_order": "ferromagnetic", "kind_of_order_is_decided_in_this_method": false}, "notes_on_the_results": {"notes": ["The mean plasma frequency is 0.82 eV for the majority spin and 1.33 eV for the minority spin, which add in squares. In these sums the two spins have 0.97 and 0.06 states per eV and atom, with root-mean-square velocities of 0.86 and 5.72 × 10⁵ m/s. With one relaxation time, the current's spin polarisation is 45%, in favour of the minority spin.", "The remaining notes are on the crystal's structure and ground state.", "The magnetic order is undecided, since the lowest states are too close to rank with confidence."]}, "run_times": {"this_property": ["r²SCAN+rVV10 single point with band energies, 3 runs (2 atoms, 16×16×16 k-mesh, spin-polarised): from 23 s (bands at 56 k-points) to 35 s (bands at 320 k-points) on 4 vCPUs (AMD EPYC), summing to 81 s.", "BoltzTraP2, band interpolation and Boltzmann transport, 2 runs (2 atoms, 3 bands): 8 s (56 irreducible k-points) and 9 s (120 irreducible k-points) on 4 vCPUs (AMD EPYC).", "Together these used 6.5 vCPU-minutes."]}}